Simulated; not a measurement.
{"formula": "Zn3MnS4", "space_group": "P-43m", "property": "relaxed structure and formation energy", "method": {"name": "r²SCAN", "program": "dft", "known_error": "On compounds other than oxides and halides in our tests, it missed measured formation enthalpies by 0.06 eV per atom and volumes by 1.6% on average. Its competing phases and elements may have used any of our builds. Put on one zero, their energies agreed within 0.13 meV per atom in nine of ten, but about one magnetic run in fifty ended in another state."}, "notes": ["A learned potential took the relaxation's first steps, and DFT finished it. No distortion of lower symmetry was looked for, except any that an order of spins or orbitals brings, so the crystal may be unstable against one.", "The hull is built from a list of measured and predicted phases of these elements, in the same method. Most of those were relaxed by a learned potential and then loosely by DFT, which in a few left the potential's cell as it was.", "In our tests the cohesive energies of 22 transition metals missed by 0.4 eV per atom on average, and a compound carries its elements' errors in proportion.", "The formation energy is relative to hcp Zn, antiferromagnetic δ-Mn (lower in r²SCAN than its usual form) and orthorhombic S₈.", "Its gap is called direct or indirect in the zone of the magnetic cell, which is twice as large as the crystal's primitive cell and folds its bands.", "r²SCAN can choose the wrong magnetic order, or give one to a crystal that really has none."], "caution": "Some of these results are doubtful; see the notes after them.", "values": {"formation_energy_eV_per_atom": -1.0, "energy_above_hull_meV_per_atom": 17, "cohesive_energy_eV_per_atom": 3.43, "band_gap_eV": 2.38, "gap_is_direct": false, "least_direct_gap_eV": 2.4, "density_g_per_cm3": 3.91, "volume_Å3_per_atom": 20.12, "magnetic_order": "antiferromagnetic", "kind_of_order_is_decided_in_this_method": true, "net_moment_μB_per_formula_unit": 0.0, "dimensions_of_bonding": 3, "is_polar": false, "nearest_neighbours_Å": {"Zn–S": 2.34, "Mn–S": 2.4}, "neighbours": {"Zn": "4 S at 2.34 Å [ZnS₄ tetrahedron]", "Mn": "4 S at 2.40 Å [MnS₄ tetrahedron]", "S": "3 Zn at 2.34 Å and 1 Mn at 2.40 Å"}, "shortest_distances_of_other_pairs_Å": {"Zn–Zn": 3.85, "Zn–Mn": 3.85}, "lowest_mixture_of_other_formulas": [{"formula": "ZnS", "space_group": "F-43m", "share_of_atoms": 0.75, "formation_energy_eV_per_atom": -0.982, "structure_is_from": "the Materials Project"}, {"formula": "MnS", "space_group": "F-43m", "share_of_atoms": 0.25, "formation_energy_eV_per_atom": -1.12, "structure_is_from": "the Materials Project"}], "energy_above_that_mixture_meV_per_atom": 17}, "structure": {"cell": {"a": 5.44}, "sites": [["Zn", "3c", 0, 0.5, 0.5], ["Mn", "1a", 0, 0, 0], ["S", "4e", 0.2546, 0.2546, 0.2546]], "relaxed_in": "r²SCAN", "before_relaxation": {"source": "a calculated one from the Alexandria database", "space_group": "P-43m", "cell": {"a": 5.478}, "sites": [["Zn", "3c", 0, 0.5, 0.5], ["Mn", "1a", 0, 0, 0], ["S", "4e", 0.2527, 0.2527, 0.2527]]}}, "notes_on_the_results": {"notes": ["Through its 4 S, Zn shares corners with 8 Zn (Zn–S–Zn 110°) and 4 Mn. Through its 4 S, Mn shares corners with 12 Zn.", "Another structure of this formula, one from the Materials Project in space group P3m1, lies 6 meV per atom below the crystal. That structure has a formation energy of −1.006 eV per atom and 20.0 Å³ per atom, and is listed with 8 atoms in its primitive cell. On its own mesh of k-points, that structure's gap is 2.5 eV in r²SCAN (a full calculation may find another magnetic order, and a gap that differs by about 1 eV).", "The MnS in the mixture lies 45 meV per atom below its usual form, which is in space group Fm-3m (COD 9008675).", "The relaxed crystal is itself among the listed phases, one from Alexandria.", "Without a U, the gap in r²SCAN of a compound with moments on an open d shell can be several times too narrow."]}, "run_times": {"relaxation_and_ground_state": ["The learned potential PET-OMat, first guess at the structure, which DFT may not use (8 atoms): 10 s on 4 vCPUs (AMD EPYC).", "r²SCAN single point, 10 runs (spin-polarised): from 8 s (8 atoms, 54 k-points, light settings) to 30 s (16 atoms, 128 k-points) on 4 vCPUs (AMD EPYC), summing to 2.4 min.", "r²SCAN relaxation (8 atoms, 54 k-points, spin-polarised, 5 steps): 13 s on 4 vCPUs (AMD EPYC).", "r²SCAN single point with band energies, 2 runs (16 atoms, 128 k-points, spin-polarised): 10 s (bands at 7 k-points) and 16 s (bands at 38 k-points) on 16 vCPUs (AMD EPYC).", "Together these used 18 vCPU-minutes."]}}